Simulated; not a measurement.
{"formula": "Ca3Ce2HfN6", "space_group": "C2/m", "property": "electric field gradients and quadrupole couplings", "method": {"name": "r²SCAN", "program": "dft", "known_error": "In our tests on 74 crystals, 83 quadrupole couplings of various elements lay typically 10% from the measured ones, and within 25% four times in five, though small ones can be far off."}, "notes": ["The gradients are for atoms at rest. Vzz is the tensor's principal value of largest size. A coupling is the size of eQVzz/h, for the isotope's tabulated quadrupole moment Q (Stone, IAEA, INDC(NDS)-0833, 2021). A site's number counts its element's sites in the structure's order.", "Spin–orbit coupling is left out, which can move the gradients at and beside Ce and Hf. In our tests it moved some heavy elements' by next to nothing, and Bi's in Bi₂Se₃ by over half.", "The remaining notes are on the crystal's structure and ground state.", "The gap in r²SCAN is typically 20 to 30% too narrow, by our tests."], "caution": "Some of these results are doubtful; see the notes after them.", "structure": {"cell": {"a": 6.009, "b": 10.416, "c": 5.995, "beta": 109.49}, "sites": [["Ca", "2a", 0, 0, 0], ["Ca", "4g", 0, 0.3374, 0], ["Ce", "4h", 0, 0.167, 0.5], ["Hf", "2d", 0, 0.5, 0.5], ["N", "4i", 0.2556, 0, 0.717], ["N", "8j", 0.2309, 0.3419, 0.7191]], "relaxed_in": "r²SCAN", "starting_structure": "a calculated one from the Alexandria database"}, "values": {"sites": {"Ca1": {"Vzz_1e21_V_per_m2": -2.56, "asymmetry": 0.89, "isotope": "43Ca", "quadrupole_coupling_size_MHz": 2.53, "highest_NQR_line_MHz": 0.495}, "Ca2": {"Vzz_1e21_V_per_m2": -2.05, "asymmetry": 0.13, "isotope": "43Ca", "quadrupole_coupling_size_MHz": 2.02, "highest_NQR_line_MHz": 0.432}, "Ce": {"Vzz_1e21_V_per_m2": 16.3, "asymmetry": 0.05}, "Hf": {"Vzz_1e21_V_per_m2": 5.33, "asymmetry": 0.19, "isotope": "177Hf", "quadrupole_coupling_size_MHz": 434, "highest_NQR_line_MHz": 92.7}, "N1": {"Vzz_1e21_V_per_m2": 0.9, "asymmetry": 0.61, "Vzz_axis": "at 21° to its shortest bond (to Hf)", "isotope": "14N", "quadrupole_coupling_size_MHz": 0.443, "highest_NQR_line_MHz": 0.4}, "N2": {"Vzz_1e21_V_per_m2": 1.05, "asymmetry": 0.63, "Vzz_axis": "at 26° to its shortest bond (to Hf)", "isotope": "14N", "quadrupole_coupling_size_MHz": 0.517, "highest_NQR_line_MHz": 0.47}}}, "ground_state": {"method": "r²SCAN", "program": "dft", "energy_above_hull_meV_per_atom": 16, "magnetic_order": "none"}, "notes_on_the_results": {"notes": ["By Löwdin's projections, N1's p orbital along the axis of Vzz holds 1.40 electrons, and the two across it 1.39 each on average; N2's p orbital along the axis of Vzz holds 1.40 electrons, and the two across it 1.40 each on average. These counts move charge from anions to cations, so they compare only between sites with like neighbours, and to about 0.03 electron. In our tests an imbalance of under 0.2 electron followed the gradient poorly.", "Where the asymmetry is near 1, Vzz's sign and axis say little."]}, "run_times": {"this_property": ["r²SCAN single point with electric field gradients (12 atoms, 252 k-points): 78 s on 4 vCPUs (Intel Xeon).", "r²SCAN single point (12 atoms, 252 k-points): 86 s on 4 vCPUs (Intel Xeon).", "Together these used 11 vCPU-minutes."]}}